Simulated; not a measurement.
{"formula": "CaZnOSe", "space_group": "Pca2_1", "property": "spin–orbit splittings at the band edges", "method": {"name": "r²SCAN with spin–orbit coupling", "program": "dft", "known_error": "In our tests on 11 semiconductors with no atom heavier than tellurium, r²SCAN's split-off energies were typically 5% under the measured ones (in Carrier and Wei, arXiv:cond-mat/0403409), while its gaps are usually too narrow, and its spin splittings have had only one test against measurement (Sakano et al., arXiv:1205.3005)."}, "notes": ["The bands, and so the gap, were made self-consistent with spin–orbit coupling, with no atom moved.", "Coordinates of k are in the reciprocal axes of the conventional cell.", "The remaining notes are on the crystal's structure and ground state.", "The gap in r²SCAN is typically 20 to 30% too narrow, by our tests."], "values": {"r²SCAN_gap_without_the_coupling_eV": 2.52, "r²SCAN_gap_with_the_coupling_eV": 2.45, "valence_top_at": "near k = (0.04, 0.5, 0)", "conduction_bottom_at": "Γ", "valence_spin_splitting_meV": 19, "valence_spin_splitting_coefficient_α_eV_Å": 0.24, "conduction_spin_splitting_meV": 0, "conduction_spin_splitting_coefficient_α_eV_Å": "under 0.05"}, "structure": {"cell": {"a": 6.797, "b": 7.148, "c": 6.52}, "sites": [["Ca", "4a", 0.1279, 0.0867, 0], ["Zn", "4a", 0.0519, 0.6439, 0.1051], ["O", "4a", 0.077, 0.1182, 0.659], ["Se", "4a", 0.1027, 0.6408, 0.7285]], "relaxed_in": "r²SCAN", "starting_structure": "a calculated one from the Open Quantum Materials Database"}, "ground_state": {"method": "r²SCAN", "program": "dft", "energy_above_hull_meV_per_atom": 116, "magnetic_order": "none"}, "notes_on_the_results": {"notes": ["Without the coupling, neither edge is a threefold level that lies clear of the other bands, so no split-off energy is given.", "Spins at the valence edge: the band's two branches lie 19 meV apart. The edge lies 0.039 Å⁻¹ from the zone-boundary point k = (0, 0.5, 0), where time reversal makes them meet, and 5.1 meV higher than the band there. Near that point they part by 2αk, with a linear coefficient α of 0.24 eV Å along [1 0 0] and next to nothing across it. The spins keep mostly to one axis, along [0 1 0]. Their component along it makes up 100% of their squared length, with each direction of k weighted by its splitting squared. Rashba's pattern makes up 48% of the spins' squared length, with the same weights.", "Spins at the conduction edge: the band's two branches lie within 1 meV of each other. Near Γ they have no splitting that is linear in k, or one with a coefficient under 0.05 eV Å. The fit gives about 0.008, which is too small to be resolved here."]}, "run_times": {"this_property": ["r²SCAN+SOC single point with band energies (16 atoms, 36 k-points, with a search for the band edges over many further k-points): 2.7 min on 16 vCPUs (Intel Xeon)."]}}